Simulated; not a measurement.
{"formula": "BeInF5", "space_group": "C2/c", "property": "relaxed structure and formation energy", "method": {"name": "r²SCAN", "program": "dft", "known_error": "On oxides and halides in our tests, it missed measured formation enthalpies by 0.07 eV per atom and volumes by 1% on average. Its competing phases and elements may have used any of our builds. Put on one zero, their energies agreed within 0.13 meV per atom in nine of ten, but about one magnetic run in fifty ended in another state."}, "notes": ["The hull is built from a list of measured and predicted phases of these elements, in the same method. Most of those were relaxed by a learned potential and then loosely by DFT, which in a few left the potential's cell as it was.", "A label such as F1 counts that element's sites, in the structure's order.", "The formation energy is relative to hcp Be, tetragonal In and F₂ molecules.", "Our list of phases has no other structure of this formula, so none was compared.", "The gap of a halide in r²SCAN is typically 25 to 35% too narrow, by our tests."], "structure": {"cell": {"a": 7.79, "b": 7.226, "c": 7.664, "beta": 118.93}, "sites": [["Be", "4e", 0, 0.1451, 0.25], ["In", "4c", 0.25, 0.25, 0], ["F", "4e", 0, 0.6599, 0.25], ["F", "8f", 0.106, 0.2678, 0.1668], ["F", "8f", 0.1519, 0.0205, 0.4209]], "relaxed_in": "r²SCAN", "before_relaxation": {"source": "a calculated one from the Alexandria database", "space_group": "C2/c", "cell": {"a": 7.832, "b": 7.568, "c": 7.823, "beta": 118.98}, "sites": [["Be", "4e", 0, 0.1309, 0.25], ["In", "4c", 0.25, 0.25, 0], ["F", "4e", 0, 0.6606, 0.25], ["F", "8f", 0.096, 0.2514, 0.1579], ["F", "8f", 0.1605, 0.0123, 0.4134]]}}, "values": {"formation_energy_eV_per_atom": -3.091, "energy_above_hull_meV_per_atom": 12, "cohesive_energy_eV_per_atom": 4.6, "band_gap_eV": 6.15, "gap_is_direct": true, "least_direct_gap_eV": 6.15, "density_g_per_cm3": 3.85, "volume_Å3_per_atom": 13.49, "magnetic_order": "none", "dimensions_of_bonding": 3, "is_polar": false, "nearest_neighbours_Å": {"Be–F": 1.54, "In–F": 2.07}, "neighbours": {"Be": "4 F (2 at 1.54 and 2 at 1.56 Å) [BeF₄ tetrahedron]", "In": "6 F (4 at 2.07 and 2 at 2.08 Å) [InF₆ octahedron]", "F1": "2 In at 2.07 Å (143° apart)", "F2": "1 Be at 1.54 Å and 1 In at 2.07 Å", "F3": "1 Be at 1.56 Å and 1 In at 2.08 Å"}, "shortest_distances_of_other_pairs_Å": {"Be–In": 3.41, "In–In": 3.93}, "lowest_mixture_of_other_formulas": [{"formula": "InF3", "space_group": "R-3c", "share_of_atoms": 0.571, "formation_energy_eV_per_atom": -2.804, "structure_is_from": "the Materials Project"}, {"formula": "BeF2", "space_group": "P3_121", "share_of_atoms": 0.429, "formation_energy_eV_per_atom": -3.503, "structure_is_from": "the Materials Project"}], "energy_above_that_mixture_meV_per_atom": 12}, "notes_on_the_results": {"notes": ["DFT reaches this structure both by itself and after a learned potential has taken the relaxation's first steps. No distortion of lower symmetry was looked for, except any that an order of spins or orbitals brings, so the crystal may be unstable against one.", "Through its 4 F, Be shares corners with 4 In. Through its 6 F, In shares corners with 4 Be and 2 In (In–F–In 143°).", "No moments survive from a start with parallel spins.", "The band gap is direct, at Γ."]}, "run_times": {"relaxation_and_ground_state": ["The learned potential PET-MAD, first guess at the structure, which DFT may not use (14 atoms): 10 s on 4 vCPUs (AMD EPYC).", "r²SCAN single point, 2 runs (14 atoms, spin-polarised): 15 s (45 k-points) and 16 s (63 k-points) on 4 vCPUs (Intel Xeon).", "r²SCAN single point (14 atoms, 243 k-points): 7 s on 16 vCPUs (Intel Xeon).", "r²SCAN relaxation (14 atoms, 63 k-points, 6 steps): 8 s on 16 vCPUs (Intel Xeon).", "r²SCAN relaxation (14 atoms, 36 k-points, 7 steps): 18 s on 4 vCPUs (Intel Xeon).", "r²SCAN single point with band energies (14 atoms, 63 k-points, bands at 108 k-points): 4 s on 16 vCPUs (AMD EPYC).", "r²SCAN single point with band energies (14 atoms, 63 k-points, bands at 5 k-points): 10 s on 4 vCPUs (Intel Xeon).", "Together these used 9.7 vCPU-minutes."]}}